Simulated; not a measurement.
{"formula": "Li2CrO4", "space_group": "R-3", "property": "elastic stiffness", "method": {"name": "r²SCAN, from the stresses under strains of about 1% with the atoms relaxed, at 0 K", "program": "dft", "known_error": "In our tests of r²SCAN on semiconductors and insulators without moments, the bulk modulus was typically 6% from the measured one (167 crystals), and the shear modulus 4%, mostly too high (57)."}, "notes": ["The constants are the independent ones, in Voigt's notation, with x along a and y in the plane of a and b.", "The first three moduli are a polycrystal's, as Hill's means of Reuss's and Voigt's bounds, and they give the sound speeds and the Debye temperature. The hydrostatic bulk modulus is a single crystal's, in the limit of zero pressure. The minimum conductivity is Cahill's estimate of what vibrations alone would carry in the same solid fully disordered, at high temperature, and isn't the crystal's.", "An elastically stable crystal can still have unstable vibrations.", "The remaining notes are on the crystal's structure and ground state.", "In a chromate or an alkali metal's vanadate, the gap in r²SCAN can be too wide, as four were by 15 to 23% in our tests."], "structure": {"cell": {"a": 13.947, "c": 9.311}, "sites": [["Li", "18f", 0.0164, 0.2086, 0.0853], ["Li", "18f", 0.0183, 0.2127, 0.4173], ["Cr", "18f", 0.0135, 0.2104, 0.7503], ["O", "18f", 0.0044, 0.3231, 0.751], ["O", "18f", 0.0767, 0.2056, 0.8963], ["O", "18f", 0.0806, 0.2088, 0.6062], ["O", "18f", 0.1035, 0.216, 0.2516]], "relaxed_in": "r²SCAN", "starting_structure": "a measured one from the Crystallography Open Database"}, "values": {"bulk_modulus_GPa": 50.1, "shear_modulus_GPa": 17.6, "young_modulus_GPa": 47.2, "poisson_ratio": 0.34, "elastically_stable": true, "elastic_constants_GPa": {"C11": 70.9, "C12": 42.5, "C13": 31.9, "C33": 98.3, "C44": 16.4, "C14": 0.6, "C15": -0.7}, "density_g_per_cm3": 2.47, "hydrostatic_bulk_modulus_GPa": 50.0, "bulk_modulus_bounds_GPa": [50.0, 50.3], "shear_modulus_bounds_GPa": [16.8, 18.3], "universal_anisotropy_index": 0.45, "bulk_over_shear_modulus": 2.85, "young_moduli_along_x_y_z_GPa": [43.4, 43.4, 80.4], "linear_compressibilities_along_x_y_z_per_TPa": [7.29, 7.29, 5.44], "longitudinal_sound_speed_km_per_s": 5.45, "transverse_sound_speed_km_per_s": 2.66, "mean_sound_speed_km_per_s": 2.99, "debye_temperature_K": 385, "minimum_lattice_thermal_conductivity_W_per_m_K": 1.1}, "measured": ["Measured: density 2.426 g/cm³ (phenacite structure)."], "ground_state": {"method": "r²SCAN", "program": "dft", "energy_above_hull_meV_per_atom": 0, "magnetic_order": "none"}, "run_times": {"this_property": ["r²SCAN relaxation in a fixed cell for the elastic constants, 5 runs (42 atoms, 54 k-points): from 11 s (1 step) to 50 s (5 steps) on 16 vCPUs (AMD EPYC), summing to 3.2 min."]}}